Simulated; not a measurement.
{"formula": "Na3Ce2AcS6", "space_group": "C2/m", "property": "effective masses", "method": {"name": "r²SCAN+rVV10 without spin–orbit coupling or phonons, as the bare bands' conductivity masses, averaged over each edge's carriers at 300 K", "program": "The DFT code and BoltzTraP2 26.3.1"}, "notes": ["A carrier's mass is the harmonic mean over directions.", "The distance to the next band is the least at one k-point, among the states within 0.1 eV of the edge.", "Spin–orbit coupling on its heavy atoms can change the masses markedly.", "The moments are held in their order, which a real crystal may have lost at 300 K. Another order, even of nearly the same energy, can halve or double a heavy mass.", "Values are capped at 50 mₑ. A heavier mass is only rough, and the interpolation's noise can make it far too light.", "Coordinates of k are in the reciprocal axes of the conventional cell.", "The remaining notes are on the crystal's structure and ground state.", "r²SCAN leaves the 4f electron of trivalent Ce at the Fermi level, which can make an insulator a metal. A partly filled 4f shell has several states in r²SCAN, and a calculation can end in one that is up to 0.1 eV per atom above the lowest.", "r²SCAN+rVV10 can choose the wrong magnetic order, or give one to a crystal that really has none."], "caution": "Some of these results are doubtful; see the notes after them.", "structure": {"cell": {"a": 7.305, "b": 12.659, "c": 7.005, "beta": 110.35}, "sites": [["Na", "2a", 0, 0, 0], ["Na", "4g", 0, 0.332, 0], ["Ce", "4h", 0, 0.1666, 0.5], ["Ac", "2d", 0, 0.5, 0.5], ["S", "4i", 0.2368, 0, 0.7417], ["S", "8j", 0.2485, 0.1719, 0.2611]], "relaxed_in": "r²SCAN+rVV10", "starting_structure": "a calculated one from the Alexandria database"}, "values": {"electron_mass_mₑ": 3.4, "electron_masses_by_direction_mₑ": {"at 13° from the normal to the ab plane": 2.8, "at 13° from a": 3.7, "along b": 4.1}, "electron_density_of_states_mass_mₑ": 3.9, "effective_density_of_conduction_states_at_300_K_per_cm3": 1.9e+20, "conduction_bottom_at": "zone-boundary point k = (0, 1, 0)", "distance_to_the_next_conduction_band_of_its_spin_eV": 0.01, "hole_mass_mₑ": "over 50", "hole_masses_by_direction_mₑ": {"at 17° from c": "over 50", "along b": "over 50", "at 17° from the normal to the bc plane": "over 50"}, "hole_density_of_states_mass_mₑ": 32, "effective_density_of_valence_states_at_300_K_per_cm3": 4.6e+21, "valence_top_at": "Γ", "distance_to_the_next_valence_band_of_its_spin_eV": 2.0}, "ground_state": {"method": "r²SCAN+rVV10", "program": "dft", "energy_above_hull_meV_per_atom": 6, "magnetic_order": "antiferromagnetic", "kind_of_order_is_decided_in_this_method": false}, "notes_on_the_results": {"notes": ["The valence band comes within 0.02 eV of its top at the zone-boundary point k = (0, 1, 0) too.", "Holes, whose edge lies at Γ: 410 mₑ at 17° from c, 850 along b and 1000 at 17° from the normal to the bc plane, with a harmonic mean of 650. Their band comes within 0.02 eV of that edge at the zone-boundary point k = (0, 1, 0), where the gap counts as direct. Their density-of-states mass, with all bands and valleys, is 32.1 mₑ. At the edge's own wavevector, the next band of its spin lies 2.04 eV lower. Among the states within 0.1 eV of the edge, that vertical distance falls to about 2.00 eV.", "The gap of these bands, 0.96 eV, is well under HSE06's, 3.06, so their edges may be other states than the real ones, or have other shapes.", "The conduction band may be cerium's 4f, which r²SCAN misplaces.", "The remaining notes are on the crystal's structure and ground state.", "The magnetic order is undecided, since the lowest states are too close to rank with confidence.", "The gap depends on the order: in r²SCAN+rVV10 and on the same k-points, another state, with a net moment of 2.0 μB per formula unit, has a gap that is 0.11 eV narrower.", "Beside the open 4f shell of trivalent Ce, the gap in r²SCAN+rVV10 usually opens at the 4f levels, and one of this size was typically a third of HSE06's in our tests."], "on_the_method": {"known_error": "We have no test on magnets or on bands as narrow as its electrons' and holes', whose masses depend strongly on the functional, and whose real carriers often hop as small polarons."}}, "run_times": {"this_property": ["r²SCAN+rVV10 single point with band energies, 5 runs (12 atoms, 135 k-points, spin-polarised): from 47 s (bands at 63 k-points) to 3.4 min (bands at 270 k-points) on 16 vCPUs, summing to 10 min.", "BoltzTraP2, band interpolation and Boltzmann transport (12 atoms, 14 bands, 531 irreducible k-points): 11 s on 4 vCPUs (AMD EPYC).", "Together these used 2.7 vCPU-hours."]}}